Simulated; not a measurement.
{"material": "amorphous Si₇₀Al₃₀ oxynitride with 31% N", "nominal_atomic_percent": {"Al": 11.53, "N": 19.08, "O": 42.48, "Si": 26.91}, "how_its_cells_were_made": "The learned potential PET-MAD-S 1.6 cooled 6 melts of about 102 atoms (starting temperature 3800 to 4400 K) at 85 to 98 K/ps, with its pressure corrected to DFT's, to 45% of their starting temperature, and then to 300 K in a few ps. VASP, in r²SCAN+rVV10 without spin, then relaxed each glass's atoms and volume at 0 K. Springs kept the hot anions from pairing. So fast a quench leaves more disorder than a real glass has, and the composition may really crystallise or unmix.", "cell": "Number 6 of 6. One cell's values scatter about the glass's.", "atoms_in_the_cell": {"Al": 12, "N": 20, "O": 44, "Si": 28}, "structure": {"method": "A learned potential's quench, last relaxed in r²SCAN+rVV10 by our DFT code.", "cubic_cell_side_angstrom": 10.899, "positions_angstrom": {"Al": [[10.39, 10.17, 2.96], [9.45, 5.12, 8.23], [2.9, 10.41, 9.96], [2.05, 4.79, 7.52], [6.5, 2.03, 10.63], [6.4, 7.0, 4.47], [7.44, 10.16, 6.2], [6.3, 5.59, 7.86], [9.11, 3.11, 0.6], [4.92, 0.82, 2.56], [0.03, 3.66, 5.36], [2.56, 5.44, 1.35]], "N": [[8.1, 6.85, 5.0], [10.54, 1.89, 0.45], [7.88, 5.09, 7.17], [9.4, 0.35, 9.32], [0.17, 1.98, 6.2], [5.91, 8.79, 4.99], [5.02, 4.44, 7.3], [0.87, 4.42, 3.92], [9.7, 10.2, 1.2], [1.28, 7.89, 7.29], [0.67, 5.21, 1.13], [9.02, 2.83, 7.84], [1.24, 0.16, 9.58], [0.22, 4.46, 7.18], [9.57, 5.88, 3.16], [6.82, 1.27, 8.94], [5.94, 10.15, 7.22], [9.25, 4.96, 10.33], [9.17, 3.77, 5.05], [9.47, 6.9, 7.8]], "O": [[9.46, 3.69, 2.32], [2.5, 1.94, 10.9], [7.56, 8.55, 0.86], [5.13, 7.8, 0.25], [6.13, 1.68, 3.47], [4.82, 2.94, 9.7], [6.48, 7.35, 7.21], [3.4, 0.45, 3.4], [5.0, 1.79, 0.94], [5.17, 6.03, 5.15], [2.68, 6.99, 0.64], [8.06, 1.45, 0.55], [6.54, 5.73, 9.55], [3.11, 5.52, 3.0], [5.95, 7.58, 2.78], [6.92, 2.75, 5.8], [3.58, 4.2, 0.73], [7.28, 3.61, 0.17], [2.91, 6.07, 8.31], [10.84, 10.42, 7.13], [1.94, 9.56, 5.15], [9.96, 0.01, 4.5], [8.45, 8.87, 6.55], [4.72, 3.51, 4.66], [2.83, 4.84, 5.73], [5.72, 10.17, 2.48], [4.39, 0.08, 9.34], [8.55, 0.61, 6.67], [1.17, 9.96, 2.77], [9.92, 7.39, 0.62], [0.45, 6.43, 9.51], [3.25, 9.69, 0.62], [7.02, 4.22, 3.54], [2.76, 3.32, 8.09], [10.65, 8.89, 9.27], [1.93, 6.96, 4.79], [3.07, 8.51, 9.4], [3.62, 8.77, 3.35], [10.59, 7.97, 5.02], [9.35, 8.54, 2.95], [0.54, 2.7, 9.11], [4.69, 1.7, 7.36], [3.96, 8.15, 6.99], [7.12, 6.03, 1.1]], "Si": [[1.21, 8.16, 5.58], [10.24, 0.53, 6.0], [4.33, 3.1, 8.08], [8.62, 4.49, 3.65], [9.13, 8.63, 1.25], [2.18, 5.46, 4.27], [5.44, 8.64, 6.65], [5.44, 0.52, 8.22], [10.56, 6.02, 10.89], [9.43, 0.6, 0.17], [6.22, 2.99, 4.34], [9.45, 7.29, 4.09], [8.37, 1.27, 8.3], [6.4, 7.48, 1.16], [5.2, 9.02, 3.44], [10.86, 7.57, 8.39], [7.52, 5.18, 10.67], [3.87, 2.77, 0.16], [4.51, 4.71, 5.73], [2.52, 9.99, 3.63], [10.81, 10.41, 8.77], [2.82, 7.63, 8.01], [10.79, 2.83, 7.66], [8.17, 3.62, 6.41], [8.23, 7.26, 6.7], [3.54, 8.19, 0.14], [0.97, 1.69, 10.3], [10.8, 4.83, 2.57]]}}, "density": {"method": "The volume that VASP's r²SCAN+rVV10 gave after the learned potential's quench.", "known_error": "It was 4% from the measured density (root mean square) in 45 oxide glasses and dense films.", "g_per_cm3": 2.69}, "thermal_conductivity": {"method": "Calculated by the harmonic theory of Allen and Feldman, in r²SCAN+rVV10 without spin, by our plane-wave PAW DFT code. That relaxed the cell's atoms again at its volume, to 0.003 eV/Å, and found its force constants by perturbation theory, at 500 eV and Γ. They were interpolated to 4×4×4 wavevectors, with the long-ranged forces of the Born charges. A mode's diffusivity sums its couplings to the others by the heat flux, and we gave that sum's delta function a Gaussian's standard deviation of 1.6 meV, which is four spacings of the lower half of the modes. The modes have Bose–Einstein statistics, and the structure is frozen at every temperature. Anharmonicity, the long free paths of sound waves, any electrons' heat and a film's interfaces are left out.", "known_error": "It usually reads low, and it failed its check on films. For about 55 bulk oxide glasses at room temperature, it gave a median 0.8 of the measured value, and 0.65 to 1.1 for eight in ten. About a quarter of those were measured as diffusivities, which we multiplied by our own heat capacities. For 19 oxide and nitride films the median was 0.8 too, but that range was 0.5 to 1.6, and it predicted the changes between one laboratory's films no better than assuming none. In–Zn and In–Ga–Zn oxides read 0.45 to 0.75, and no oxide of Hf or Zr could be checked. Other temperatures are nearly unchecked, and the cold values can be much lower still, as Si₃N₄'s was at 100 K.", "cautions": ["Some of these results are doubtful; see the notes after them."], "at_300_k_w_per_m_k": 1.16, "along_x_y_and_z_at_300_k_w_per_m_k": [1.18, 1.23, 1.07], "by_temperature_w_per_m_k": {"100 K": 0.52, "150 K": 0.758, "200 K": 0.934, "250 K": 1.06, "300 K": 1.16, "400 K": 1.29, "500 K": 1.37, "600 K": 1.43}, "notes_on_the_results": {"cautions": ["In this cell, some interpolated modes away from Γ are imaginary, and are left out.", "In this cell, halving or doubling the Gaussian changes the value at 300 K by 12%.", "In this cell, halving or doubling the Gaussian changes the value at 100 K by 26%."]}}, "dielectric_response": {"method": "Perturbation theory in r²SCAN+rVV10 by our DFT code, on a shifted 2×2×2 mesh, with the ions' part from the harmonic modes at Γ. One soft mode can dominate that part in a cell.", "known_error": "These weren't themselves checked against measurements. In 356 oxide cells both constants were a median 2% above those of a method in VASP, whose static constant erred by about 25% against measured oxides. That one was 1.6 to 1.8 times too high for five of nine films with much La or Zr, and only 0.4 to 0.6 of the four highest measured constants, those of Nb₂O₅, SrTa₂O₆, LaLuO₃ and a bismuth borate.", "electronic_dielectric_constant": 2.83, "static_dielectric_constant": 6.71, "mean_born_charges_e": {"Al": 2.74, "N": -2.13, "O": -1.8, "Si": 3.17}}, "run_times": ["r²SCAN+rVV10 relaxation, perturbation theory with a field and Allen–Feldman sums in our DFT code (104 atoms): 386 s on 16 vCPUs (AMD EPYC)."]}